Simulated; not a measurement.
{"series": "on α-cristobalite SiO₂(101) with 4.9 single silanols per nm²: first FeL₂ binds at O–H and loses L as HL; and in this step H₂O replaces the grafted group's L with OH, releasing HL, helped by one H₂O from the gas, which passes the proton on", "what_changes": "the ligand L", "about": "These values are gathered from the members' own records, and the series may have further members that aren't given here. A pair of members is compared in the methods that have both. The methods disagree on it if two put it in opposite orders, each by more than any stated margin, and it's otherwise too close to tell if one is within that margin. Signs are counted likewise. A percentage is null where the mean size is within the margin. Agreement between methods doesn't show that they're right.", "quantities": [{"quantity": "the barrier from the lowest earlier minimum on the surface to the saddle, in eV", "methods_and_checks": ["Plane-wave PAW DFT on slabs in the DFT code, with no zero-point terms. A learned potential proposed the structures, r²SCAN+rVV10 converged them, and any other method is a single point on those. This sort of step missed our check against measurements. Against 4 measured apparent activation energies, of silanes with silica's OH and of water with Al–CH₃, with zero-point terms added, r²SCAN+rVV10 was off by 0.27 eV on average (31% of their mean size), and too low in 2. On the same structures the error was 0.26 eV (30%) in HSE06-D3(BJ), 0.28 eV (33%) in rev-vdW-DF2, 0.48 eV (56%) in RPBE. Of 5 differences over 0.3 eV between those cases, r²SCAN+rVV10 had the right sign in 3, and was off by 0.45 eV (55%) on average. One reference was measured in supercritical CO₂, and one is our slope through two measured rates. No barrier of a metal precursor, or on a nitride, was checked. As a rough test of energies, one molecule's ligand exchanges in r²SCAN+rVV10 released this share of a whole cycle's measured heat, which includes the film's condensation: 72% for Al₂O₃. RPBE has no dispersion term, so can put a state that dispersion binds, as it does a large adsorbed molecule, far too high. The methods' agreement is therefore also counted without it."], "members": [{"member": "Cp", "r²SCAN+rVV10": 1.2, "HSE06-D3(BJ)": 1.27, "rev-vdW-DF2": 1.0, "RPBE": 0.91, "ωB97M-V": 1.55}, {"member": "iPr-amd", "r²SCAN+rVV10": 0.28, "HSE06-D3(BJ)": 0.34, "rev-vdW-DF2": 0.22, "RPBE": 0.24, "ωB97M-V": 0.42}], "agreement": {"margin": 0.03, "all methods but RPBE": {"on_each_member's_sign": {"agree": 2, "disagree": 0}, "on_each_pair's_order": {"agree": 1, "disagree": 0}}, "all methods": {"on_each_member's_sign": {"agree": 2, "disagree": 0}, "on_each_pair's_order": {"agree": 1, "disagree": 0}}, "HSE06-D3(BJ) against r²SCAN+rVV10": {"on_each_member's_sign": {"agree": 2, "disagree": 0}, "on_each_pair's_order": {"agree": 1, "disagree": 0}, "mean_difference": 0.065, "mean_absolute_difference_as_percent_of_the_mean_size": 8.8, "mean_absolute_difference_in_changes_between_members_as_percent_of_their_mean_size": 1.1}, "rev-vdW-DF2 against r²SCAN+rVV10": {"on_each_member's_sign": {"agree": 2, "disagree": 0}, "on_each_pair's_order": {"agree": 1, "disagree": 0}, "mean_difference": -0.13, "mean_absolute_difference_as_percent_of_the_mean_size": 17.6, "mean_absolute_difference_in_changes_between_members_as_percent_of_their_mean_size": 15.2}, "ωB97M-V against r²SCAN+rVV10": {"on_each_member's_sign": {"agree": 2, "disagree": 0}, "on_each_pair's_order": {"agree": 1, "disagree": 0}, "mean_difference": 0.245, "mean_absolute_difference_as_percent_of_the_mean_size": 33.1, "mean_absolute_difference_in_changes_between_members_as_percent_of_their_mean_size": 22.8}, "RPBE against r²SCAN+rVV10": {"on_each_member's_sign": {"agree": 2, "disagree": 0}, "on_each_pair's_order": {"agree": 1, "disagree": 0}, "mean_difference": -0.165, "mean_absolute_difference_as_percent_of_the_mean_size": 22.3, "mean_absolute_difference_in_changes_between_members_as_percent_of_their_mean_size": 27.2}}}, {"quantity": "the largest rise on the whole way from the reactants to the products, any desorption included, in eV", "methods_and_checks": ["Plane-wave PAW DFT on slabs in the DFT code, with no zero-point terms. A learned potential proposed the structures, r²SCAN+rVV10 converged them, and any other method is a single point on those. This sort of step missed our check against measurements. Against 4 measured apparent activation energies, of silanes with silica's OH and of water with Al–CH₃, with zero-point terms added, r²SCAN+rVV10 was off by 0.27 eV on average (31% of their mean size), and too low in 2. On the same structures the error was 0.26 eV (30%) in HSE06-D3(BJ), 0.28 eV (33%) in rev-vdW-DF2, 0.48 eV (56%) in RPBE. Of 5 differences over 0.3 eV between those cases, r²SCAN+rVV10 had the right sign in 3, and was off by 0.45 eV (55%) on average. One reference was measured in supercritical CO₂, and one is our slope through two measured rates. No barrier of a metal precursor, or on a nitride, was checked. As a rough test of energies, one molecule's ligand exchanges in r²SCAN+rVV10 released this share of a whole cycle's measured heat, which includes the film's condensation: 72% for Al₂O₃. RPBE has no dispersion term, so can put a state that dispersion binds, as it does a large adsorbed molecule, far too high. The methods' agreement is therefore also counted without it."], "members": [{"member": "Cp", "r²SCAN+rVV10": 2.01, "HSE06-D3(BJ)": 1.71, "rev-vdW-DF2": 1.86, "RPBE": 1.17, "ωB97M-V": 1.7}, {"member": "iPr-amd", "r²SCAN+rVV10": 2.14, "HSE06-D3(BJ)": 2.16, "rev-vdW-DF2": 1.91, "RPBE": 0.48, "ωB97M-V": 2.19}], "agreement": {"margin": 0.03, "all methods but RPBE": {"on_each_member's_sign": {"agree": 2, "disagree": 0}, "on_each_pair's_order": {"agree": 1, "disagree": 0}}, "all methods": {"on_each_member's_sign": {"agree": 2, "disagree": 0}, "on_each_pair's_order": {"agree": 0, "disagree": 1}}, "HSE06-D3(BJ) against r²SCAN+rVV10": {"on_each_member's_sign": {"agree": 2, "disagree": 0}, "on_each_pair's_order": {"agree": 1, "disagree": 0}, "mean_difference": -0.14, "mean_absolute_difference_as_percent_of_the_mean_size": 7.7, "mean_absolute_difference_in_changes_between_members_as_percent_of_their_mean_size": 246.2}, "rev-vdW-DF2 against r²SCAN+rVV10": {"on_each_member's_sign": {"agree": 2, "disagree": 0}, "on_each_pair's_order": {"agree": 1, "disagree": 0}, "mean_difference": -0.19, "mean_absolute_difference_as_percent_of_the_mean_size": 9.2, "mean_absolute_difference_in_changes_between_members_as_percent_of_their_mean_size": 61.5}, "ωB97M-V against r²SCAN+rVV10": {"on_each_member's_sign": {"agree": 2, "disagree": 0}, "on_each_pair's_order": {"agree": 1, "disagree": 0}, "mean_difference": -0.13, "mean_absolute_difference_as_percent_of_the_mean_size": 8.7, "mean_absolute_difference_in_changes_between_members_as_percent_of_their_mean_size": 276.9}, "RPBE against r²SCAN+rVV10": {"on_each_member's_sign": {"agree": 2, "disagree": 0}, "on_each_pair's_order": {"agree": 0, "disagree": 1}, "mean_difference": -1.25, "mean_absolute_difference_as_percent_of_the_mean_size": 60.2, "mean_absolute_difference_in_changes_between_members_as_percent_of_their_mean_size": 630.8}}}, {"quantity": "the saddle's energy from the gas, in eV", "methods_and_checks": ["Plane-wave PAW DFT on slabs in the DFT code, with no zero-point terms. A learned potential proposed the structures, r²SCAN+rVV10 converged them, and any other method is a single point on those. This sort of step missed our check against measurements. Against 4 measured apparent activation energies, of silanes with silica's OH and of water with Al–CH₃, with zero-point terms added, r²SCAN+rVV10 was off by 0.27 eV on average (31% of their mean size), and too low in 2. On the same structures the error was 0.26 eV (30%) in HSE06-D3(BJ), 0.28 eV (33%) in rev-vdW-DF2, 0.48 eV (56%) in RPBE. Of 5 differences over 0.3 eV between those cases, r²SCAN+rVV10 had the right sign in 3, and was off by 0.45 eV (55%) on average. One reference was measured in supercritical CO₂, and one is our slope through two measured rates. No barrier of a metal precursor, or on a nitride, was checked. As a rough test of energies, one molecule's ligand exchanges in r²SCAN+rVV10 released this share of a whole cycle's measured heat, which includes the film's condensation: 72% for Al₂O₃. RPBE has no dispersion term, so can put a state that dispersion binds, as it does a large adsorbed molecule, far too high. The methods' agreement is therefore also counted without it."], "members": [{"member": "Cp", "r²SCAN+rVV10": -0.36, "HSE06-D3(BJ)": -0.22, "rev-vdW-DF2": -0.33, "RPBE": 0.31, "ωB97M-V": 0.04}, {"member": "iPr-amd", "r²SCAN+rVV10": -1.15, "HSE06-D3(BJ)": -1.01, "rev-vdW-DF2": -1.02, "RPBE": -0.36, "ωB97M-V": -0.92}], "agreement": {"margin": 0.03, "all methods but RPBE": {"on_each_member's_sign": {"agree": 1, "disagree": 1}, "on_each_pair's_order": {"agree": 1, "disagree": 0}}, "all methods": {"on_each_member's_sign": {"agree": 1, "disagree": 1}, "on_each_pair's_order": {"agree": 1, "disagree": 0}}, "HSE06-D3(BJ) against r²SCAN+rVV10": {"on_each_member's_sign": {"agree": 2, "disagree": 0}, "on_each_pair's_order": {"agree": 1, "disagree": 0}, "mean_difference": 0.14, "mean_absolute_difference_as_percent_of_the_mean_size": 18.5, "mean_absolute_difference_in_changes_between_members_as_percent_of_their_mean_size": 0.0}, "rev-vdW-DF2 against r²SCAN+rVV10": {"on_each_member's_sign": {"agree": 2, "disagree": 0}, "on_each_pair's_order": {"agree": 1, "disagree": 0}, "mean_difference": 0.08, "mean_absolute_difference_as_percent_of_the_mean_size": 10.6, "mean_absolute_difference_in_changes_between_members_as_percent_of_their_mean_size": 12.7}, "ωB97M-V against r²SCAN+rVV10": {"on_each_member's_sign": {"agree": 1, "disagree": 1}, "on_each_pair's_order": {"agree": 1, "disagree": 0}, "mean_difference": 0.315, "mean_absolute_difference_as_percent_of_the_mean_size": 41.7, "mean_absolute_difference_in_changes_between_members_as_percent_of_their_mean_size": 21.5}, "RPBE against r²SCAN+rVV10": {"on_each_member's_sign": {"agree": 1, "disagree": 1}, "on_each_pair's_order": {"agree": 1, "disagree": 0}, "mean_difference": 0.73, "mean_absolute_difference_as_percent_of_the_mean_size": 96.7, "mean_absolute_difference_in_changes_between_members_as_percent_of_their_mean_size": 15.2}}}, {"quantity": "the adsorption energy, in eV", "methods_and_checks": ["Plane-wave PAW DFT on slabs in the DFT code, with no zero-point terms. A learned potential proposed the structures, r²SCAN+rVV10 converged them, and any other method is a single point on those. This sort of step missed our check against measurements. Against 4 measured apparent activation energies, of silanes with silica's OH and of water with Al–CH₃, with zero-point terms added, r²SCAN+rVV10 was off by 0.27 eV on average (31% of their mean size), and too low in 2. On the same structures the error was 0.26 eV (30%) in HSE06-D3(BJ), 0.28 eV (33%) in rev-vdW-DF2, 0.48 eV (56%) in RPBE. Of 5 differences over 0.3 eV between those cases, r²SCAN+rVV10 had the right sign in 3, and was off by 0.45 eV (55%) on average. One reference was measured in supercritical CO₂, and one is our slope through two measured rates. No barrier of a metal precursor, or on a nitride, was checked. As a rough test of energies, one molecule's ligand exchanges in r²SCAN+rVV10 released this share of a whole cycle's measured heat, which includes the film's condensation: 72% for Al₂O₃. RPBE has no dispersion term, so can put a state that dispersion binds, as it does a large adsorbed molecule, far too high. The methods' agreement is therefore also counted without it."], "members": [{"member": "Cp", "r²SCAN+rVV10": -1.56, "HSE06-D3(BJ)": -1.48, "rev-vdW-DF2": -1.34, "RPBE": -0.6, "ωB97M-V": -1.51}, {"member": "iPr-amd", "r²SCAN+rVV10": -1.43, "HSE06-D3(BJ)": -1.34, "rev-vdW-DF2": -1.24, "RPBE": -0.6, "ωB97M-V": -1.35}], "agreement": {"margin": 0.03, "all methods but RPBE": {"on_each_member's_sign": {"agree": 2, "disagree": 0}, "on_each_pair's_order": {"agree": 1, "disagree": 0}}, "all methods": {"on_each_member's_sign": {"agree": 2, "disagree": 0}, "on_each_pair's_order": {"agree": 0, "disagree": 0, "too_close_to_tell": 1}}, "HSE06-D3(BJ) against r²SCAN+rVV10": {"on_each_member's_sign": {"agree": 2, "disagree": 0}, "on_each_pair's_order": {"agree": 1, "disagree": 0}, "mean_difference": 0.085, "mean_absolute_difference_as_percent_of_the_mean_size": 5.7, "mean_absolute_difference_in_changes_between_members_as_percent_of_their_mean_size": 7.7}, "rev-vdW-DF2 against r²SCAN+rVV10": {"on_each_member's_sign": {"agree": 2, "disagree": 0}, "on_each_pair's_order": {"agree": 1, "disagree": 0}, "mean_difference": 0.205, "mean_absolute_difference_as_percent_of_the_mean_size": 13.7, "mean_absolute_difference_in_changes_between_members_as_percent_of_their_mean_size": 23.1}, "ωB97M-V against r²SCAN+rVV10": {"on_each_member's_sign": {"agree": 2, "disagree": 0}, "on_each_pair's_order": {"agree": 1, "disagree": 0}, "mean_difference": 0.065, "mean_absolute_difference_as_percent_of_the_mean_size": 4.3, "mean_absolute_difference_in_changes_between_members_as_percent_of_their_mean_size": 23.1}, "RPBE against r²SCAN+rVV10": {"on_each_member's_sign": {"agree": 2, "disagree": 0}, "on_each_pair's_order": {"agree": 0, "disagree": 0, "too_close_to_tell": 1}, "mean_difference": 0.895, "mean_absolute_difference_as_percent_of_the_mean_size": 59.9, "mean_absolute_difference_in_changes_between_members_as_percent_of_their_mean_size": 100.0}}}, {"quantity": "the reaction energy, in eV"}]}